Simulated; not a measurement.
{"film": "amorphous CaMgSi₂O₆", "guest": "Ba", "method": "Plane-wave PAW DFT in our DFT code, at Γ, in fixed periodic cells with one added atom of the guest. Many starts were proposed by a learned potential, and r²SCAN found every structure here, with a cutoff of 330 eV, coarse grids and a held total spin. Energies are single points at those structures, with a free spin and the program's search for lower electronic states, in r²SCAN, r²SCAN+rVV10 and PBEsol at 570 eV, and in HSE06 and DD-PBE0 at 510 eV. (The cutoffs are smooth, and the program's warnings quote their upper ends, 10% higher.) Another method may prefer another site, spin or path than r²SCAN's. DD-PBE0 is PBE0 with 1/ε∞ of exact exchange, here 0.38. A full shell with a wide gap was tested for a magnetic state only in r²SCAN. There is no spin–orbit coupling, and no thermal or zero-point term. A cell's highest filled and lowest empty Kohn–Sham levels are given where they lie at the guest, shifted for its images, which can put them outside the gap.", "cells": "The film is modelled by 6 periodic cells, with no surface, which were chosen from 8 for a low energy, a wide gap and few dangling bonds. First the learned potential PET-MAD-S 1.6 quenched them from the melt at a median rate of about 70 K/ps, with springs to keep hot anions from pairing. r²SCAN, in an earlier build of our DFT code, then aged each by keeping whichever of over 100 local disturbances lowered it, and r²SCAN+rVV10 relaxed it to zero stress. This record uses 2 of them.", "check_against_measurements": "We found no measured energy of solution or charge level to check these against. Ten ions' bonds in silica, two silicate glasses and As₂Se₃ were a mean of 3.7% from those in X-ray absorption, and mostly too long, which missed our mark of 3%. The measured ions have compensating charges nearby, which these lack, and six are in a glass of another composition.", "known_errors": "Cells scatter by a median 0.14 eV, and in 10 trials another seed's first search moved the stablest energy by a mean of 0.15 eV (each about 6% of a typical one), and at worst by 0.65 eV. In cells four times as large, 9 energies at charge +1 moved by a mean of 0.02 eV (about 1%), 16 at +2 by 0.10 eV (2%), and 10 at higher charges by 0.25 eV (5%), and at worst by 0.53 eV. About a tenth of charged sites have a potential that is centred away from the guest, and can be further off. VASP's r²SCAN, at the same structures, differed from 21 energies of solution by a mean of 0.04 eV (1.5%). A search twice as hard found a site over 0.1 eV lower for 16 of 81 charges, and ended that much higher for 3. Real films have rarer and deeper sites, and other defects, than a few small cells do, and their density may differ.", "film_alone": {"atoms_in_a_cell": {"Ca": 11, "Mg": 11, "O": 66, "Si": 22}, "density_g_per_cm3": 2.88, "r²SCAN_permittivity_at_Γ_as_a_median_of_three_cells": {"static": 7.91, "optical": 2.63}, "gap_at_Γ_eV": {"r²SCAN": 4.8, "r²SCAN+rVV10": 4.7, "PBEsol": 4.13, "HSE06": 5.9, "DD-PBE0": 7.95}}, "definitions": "An energy of solution is that of moving one atom from its own crystal (bcc Ba, relaxed in each semilocal method on a dense mesh), or from the vacuum, to the lowest site found in a cell. Any electrons go to or from the middle of that method's gap. A real contact sets another Fermi level, and each eV higher adds the charge × 1 eV, so a negative energy needn't mean that the metal dissolves. A charge is the whole cell's, and needn't be the guest's oxidation state. Its images are corrected by Kumagai and Oba's scheme. Charges from 0 to +2 were tried. A learned potential relaxed over 100 starts in a cell, in its voids and its bonds, and at each charge r²SCAN relaxed the lowest few and some others. In cell 1 r²SCAN also started from low sites found there for Sr. In cell 2 r²SCAN also started from low sites found there for Sr and Pb. The guest replaces no atom, so a slow reaction with the film could end lower. A charge has values only if r²SCAN leaves no loose electron, hole or spin in the film in at least half of the cells, though the film's own bonds may take up or give a pair of electrons. A level under 0 or over the gap lies in a band. Two of the film's atoms count as bonded up to 0.33 Å over their covalent radii's sum, unless both are Si, Ge, B or P and they share two or more N, O or C neighbours. A bond is listed as broken or made only if their distance also changes by over 0.5 Å, and a metal's contacts with metals, Si or Ge aren't listed.", "stablest_charge_at_mid-gap": {"r²SCAN": "+2", "r²SCAN+rVV10": "+2", "PBEsol": "+2", "HSE06": "+2", "DD-PBE0": "+2"}, "its_mean_energy_of_solution_eV": {"from_its_crystal": {"r²SCAN": -4.03, "r²SCAN+rVV10": -4.42, "PBEsol": -3.91}, "from_the_free_atom": {"r²SCAN": -6.04, "r²SCAN+rVV10": -6.61, "PBEsol": -6.03, "HSE06": -5.98, "DD-PBE0": -6.66}}, "references'_moments_μB": {"an_atom_of_its_crystal": {"r²SCAN": 0.0, "r²SCAN+rVV10": 0.1, "PBEsol": 0.0}}, "mean_charge_levels_over_the_valence_edge_eV": {"r²SCAN": {"+2/0": 3.83}, "r²SCAN+rVV10": {"+2/0": 3.8}, "PBEsol": {"+2/0": 3.3}, "HSE06": {"+2/0": 4.71}, "DD-PBE0": {"+2/0": 6.06}}, "methods_agree_on": {"the_stablest_charge": true, "the_sign_from_its_crystal": true, "the_sign_from_the_free_atom": true}, "by_charge": {"0": {"mean_from_its_crystal_eV": {"r²SCAN": -1.18, "r²SCAN+rVV10": -1.52, "PBEsol": -1.43}, "mean_from_the_free_atom_eV": {"r²SCAN": -3.19, "r²SCAN+rVV10": -3.72, "PBEsol": -3.54, "HSE06": -2.47, "DD-PBE0": -2.49}, "r²SCAN_lowest_sites": {"cell 1": {"from_its_crystal_eV": -1.23, "the_same_in_VASP_6.6.1_eV": -1.27, "film's_bonds_changed": {"broken": {"Ca–O": 5, "Mg–O": 1, "Si–O": 1}, "made": {"Ca–O": 6, "Mg–O": 3}}, "neighbours_Å": "O 2.56, O 2.69, O 2.74, O 2.79, O 2.85, O 2.86, O 3.32, O 3.35", "guest's_Bader_charge_e": 1.66, "cell's_moment_μB": 0, "atoms_within_3.6_Å_of_the_guest_xyz": "O 1.39 0.51 -2.09; O -1.93 1.86 -0.26; O -1.84 -0.64 -1.93; O 2.06 -1.14 1.51; O 0.68 2.65 -0.79; O 1.03 -2.55 -0.76; O 3.04 1.16 0.69; O -2.36 -1.73 1.64; Si 1.48 2.13 -2.12; Mg 1.46 -3.05 1.01"}, "cell 2": {"from_its_crystal_eV": -1.12, "film's_bonds_changed": {"broken": {"Ca–O": 10, "Mg–O": 5, "Si–O": 4}, "made": {"Ca–O": 10, "Mg–O": 10, "Si–O": 3, "Si–Si": 1}}, "neighbours_Å": "O 2.51, O 2.51, O 2.58, O 2.60, O 2.75, O 2.79, O 2.86, O 3.09", "guest's_Bader_charge_e": 1.59, "cell's_moment_μB": 0, "atoms_within_3.6_Å_of_the_guest_xyz": "O 1.64 -1.86 -0.41; O -1.91 1.33 -0.94; O 1.45 1.40 1.61; O -1.45 -2.08 -0.58; O -0.87 -1.63 2.04; O 1.25 0.96 -2.30; O -2.39 0.54 1.48; O -0.18 -1.15 -2.86; Si -1.80 -2.43 0.98; Mg 0.43 -2.81 -1.60; Si 2.01 2.53 0.55; Si -3.12 1.22 0.26; O 2.91 1.69 -0.56; Si 0.22 0.32 -3.43; O 0.81 3.38 -0.15; Mg -1.24 3.37 0.05"}}}, "+2": {"mean_from_its_crystal_eV": {"r²SCAN": -4.03, "r²SCAN+rVV10": -4.42, "PBEsol": -3.91}, "mean_from_the_free_atom_eV": {"r²SCAN": -6.04, "r²SCAN+rVV10": -6.61, "PBEsol": -6.03, "HSE06": -5.98, "DD-PBE0": -6.66}, "r²SCAN_lowest_sites": {"cell 1": {"from_its_crystal_eV": -4.23, "the_same_in_VASP_6.6.1_eV": -4.23, "charge_correction_in_that_eV": 0.88, "film's_bonds_changed": {"broken": {"Ca–O": 5, "Mg–O": 1}, "made": {"Ca–O": 4, "Mg–O": 1}}, "neighbours_Å": "O 2.67, O 2.68, O 2.68, O 2.77, O 2.87, O 2.95, O 3.07", "guest's_Bader_charge_e": 1.67, "cell's_moment_μB": 0, "atoms_within_3.6_Å_of_the_guest_xyz": "O -1.66 -0.50 -2.02; O -1.80 1.94 -0.39; O 1.69 0.38 -2.05; O 2.20 -0.98 1.38; O 1.12 -2.47 -0.92; O 0.82 2.65 -1.00; O -2.21 -1.61 1.40; Si 1.74 1.96 -2.11; Mg 1.66 -2.90 0.84; O 3.21 1.28 0.55; O -0.96 -0.40 3.40"}, "cell 2": {"from_its_crystal_eV": -3.83, "charge_correction_in_that_eV": 0.77, "film's_bonds_changed": {"broken": {"Ca–O": 13, "Mg–O": 4, "Si–O": 1}, "made": {"Ca–O": 15, "Mg–O": 6}}, "neighbours_Å": "O 2.59, O 2.66, O 2.72, O 2.73, O 2.75, O 2.89, O 2.91, O 3.23, O 3.25", "guest's_Bader_charge_e": 1.66, "cell's_moment_μB": 0, "atoms_within_3.6_Å_of_the_guest_xyz": "O 1.37 -1.88 -1.14; O 2.28 1.36 0.00; O -2.51 0.31 1.00; O -0.34 -1.54 2.23; O 0.34 1.37 2.36; O -1.55 -0.90 -2.27; O 0.29 2.85 -0.51; O -1.92 1.59 -2.06; O 0.39 0.70 -3.15; Si -1.19 0.50 -3.00; Mg -2.29 -1.06 2.38; Si 1.91 2.79 -0.77; O -1.70 2.81 1.15; O 0.24 -3.53 0.58"}}}}, "charges_with_no_value": {"+1": "In r²SCAN an electron lies in the film, away from the guest, in most or all of the cells."}, "run_times": ["relaxations with a learned potential, and not DFT, 12 runs (111 atoms): 4 to 41 s each on one shared H100.", "relaxations at each charge, in r²SCAN at the searches' cutoff, in our DFT code, 2 runs (111 atoms): 42 s each on one H100.", "relaxations at each charge, in r²SCAN at the searches' cutoff, in our DFT code, 5 runs (111 atoms): 24 to 105 s each on 4 vCPUs (AMD EPYC 9755).", "single points in r²SCAN, then r²SCAN+rVV10, then PBEsol, with the search for lower states, in our DFT code, 6 runs (110 to 111 atoms): 50 to 122 s each on 8 vCPUs (AMD EPYC, AMD EPYC 9755, Intel Xeon).", "single points in HSE06, then DD-PBE0, with the search for lower states, in our DFT code, 2 runs (110 atoms): 20 to 23 s each on one H200.", "relaxations of the film with the guest taken out, in r²SCAN at the searches' cutoff, in our DFT code, 2 runs (110 atoms): 430 to 571 s each on 4 vCPUs (AMD EPYC 9755).", "single points in r²SCAN, with the search for lower states, in our DFT code, 2 runs (110 atoms): 120 to 121 s each on 8 vCPUs (AMD EPYC 9755).", "single points in HSE06, then DD-PBE0, with the search for lower states, in our DFT code, 4 runs (111 atoms): 15 to 26 s each on one H100.", "the free atom in r²SCAN, in our DFT code (1 atoms): 441 s on 8 vCPUs (AMD EPYC).", "the free atom in r²SCAN+rVV10, in our DFT code (1 atoms): 303 s on 8 vCPUs (AMD EPYC).", "the free atom in PBEsol, in our DFT code (1 atoms): 15 s on 8 vCPUs (AMD EPYC).", "the free atom in HSE06, in our DFT code (1 atoms): 33 s on 8 vCPUs (AMD EPYC).", "the free atom in DD-PBE0, in our DFT code (1 atoms): 61 s on 8 vCPUs (AMD EPYC 9755).", "the guest's own crystal, relaxed in r²SCAN, in our DFT code (1 atoms): 53 s on 8 vCPUs (AMD EPYC).", "the guest's own crystal, relaxed in r²SCAN+rVV10, in our DFT code (1 atoms): 241 s on 8 vCPUs (AMD EPYC).", "the guest's own crystal, relaxed in PBEsol, in our DFT code (1 atoms): 17 s on 8 vCPUs (AMD EPYC)."]}